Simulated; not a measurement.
{"formula": "TlMnZrTe3", "space_group": "Cmcm", "property": "plasma frequency and Fermi velocity", "method": {"name": "r²SCAN+rVV10", "program": "The DFT code and BoltzTraP2 26.3.1", "known_error": "In our tests on 28 metals, its plasma frequencies missed the measured ones by 13% in the median and were mostly too high, most of all in the magnets Fe and FeSn, at 1.7 and 2.6 times the measured."}, "notes": ["BoltzTraP2 interpolated the bands from 306 irreducible k-points. The sums over the Fermi surface are at 300 K, without spin–orbit coupling. The plasma frequency is Drude's, unscreened. All electrons are taken to have one mean free path λ, which isn't calculated. Correlations that make electrons heavier are left out.", "These are the figures of the magnetic order that is given, and can change much with that order.", "The remaining notes are on the crystal's structure and ground state.", "r²SCAN+rVV10 can give a metal moments that are too large, or that the real one lacks, and can choose the wrong order."], "caution": "The crystal's structure or ground state is in some doubt; see the notes after the results.", "structure": {"cell": {"a": 4.14, "b": 15.256, "c": 10.962}, "sites": [["Tl", "4c", 0, 0.2454, 0.25], ["Mn", "4c", 0, 0.5418, 0.25], ["Zr", "4a", 0, 0, 0], ["Te", "4c", 0, 0.928, 0.25], ["Te", "8f", 0, 0.3649, 0.5442]], "relaxed_in": "r²SCAN+rVV10", "starting_structure": "a calculated one from the Alexandria database"}, "values": {"plasma_frequency_eV": 1.9, "rms_fermi_velocity_1e5_m_per_s": 3.37, "resistivity_times_mean_free_path_1e-16_ohm_m2": 48.8, "lowest_plasma_frequency_eV": 1.28, "highest_plasma_frequency_eV": 2.26, "resistivity_times_mean_free_path_along_best_axis_1e-16_ohm_m2": 32.8, "resistivity_times_mean_free_path_along_worst_axis_1e-16_ohm_m2": 104, "spin_polarisation_of_current_percent": -100}, "ground_state": {"method": "r²SCAN+rVV10", "program": "dft", "energy_above_hull_meV_per_atom": 8, "magnetic_order": "ferrimagnetic", "kind_of_order_is_decided_in_this_method": false}, "notes_on_the_results": {"notes": ["The plasma frequency is 2.26 eV along a, 2.03 along c and 1.28 along b, with a root mean square of 1.90.", "The resistivity times λ is 32.8 × 10⁻¹⁶ Ω m² along a, 46.9 along c and 104 along b, with a harmonic mean of 48.8.", "The mean plasma frequency is 0.01 eV for the majority spin and 1.90 eV for the minority spin, which add in squares. In these sums the two spins have 0.00 and 0.35 states per eV and atom. With one relaxation time, the current's spin polarisation is 100%, in favour of the minority spin.", "The remaining notes are on the crystal's structure and ground state.", "The magnetic order is undecided, since the lowest states are too close to rank with confidence."]}, "run_times": {"this_property": ["r²SCAN+rVV10 single point with band energies, 5 runs (12 atoms, 288 k-points, spin-polarised): from 41 s to 1.7 min (both of those: bands at 320 k-points) on 16 vCPUs, summing to 5.4 min.", "BoltzTraP2, band interpolation and Boltzmann transport, 3 runs (12 atoms, 8 bands): from 4 s (134 irreducible k-points) to 5 s (64 irreducible k-points) on 4 vCPUs (AMD EPYC), summing to 13 s.", "Together these used 88 vCPU-minutes."]}}